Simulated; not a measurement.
{"formula": "Ba2CaIr", "space_group": "Immm", "property": "relaxed structure and formation energy", "method": {"name": "r²SCAN+rVV10", "program": "our DFT code", "known_error": "On layered crystals in our tests, it missed measured formation enthalpies by 0.08 eV per atom and volumes by 1.9% on average. Its competing phases and elements may have used any of our builds. Put on one zero, their energies agreed within 0.13 meV per atom in nine of ten, but about one magnetic run in fifty ended in another state."}, "notes": ["A learned potential took the relaxation's first steps, and DFT finished it. No distortion of lower symmetry was looked for, except any that an order of spins or orbitals brings, so the crystal may be unstable against one.", "The values with spin–orbit coupling rest on a further run, with no atom moved. All the others leave it out. In our tests on six compounds, our DFT code and VASP differed by 0.01 eV per atom on average in the coupling's effect on the formation energy.", "The hull is built from a list of measured and predicted phases of these elements, in the same method. Most of those were relaxed by a learned potential and then loosely by DFT, which in a few left the potential's cell as it was.", "In our tests the cohesive energies of 22 transition metals missed by 0.4 eV per atom on average, and a compound carries its elements' errors in proportion.", "The states at the Fermi level are averaged over about 0.1 eV.", "The formation energy is relative to bcc Ba, fcc Ca and fcc Ir.", "Our list of phases has no other structure of this formula, so none was compared."], "caution": "Some of these results are doubtful; see the notes after them.", "values": {"formation_energy_eV_per_atom": -0.198, "energy_above_hull_meV_per_atom": 48, "cohesive_energy_eV_per_atom": 3.76, "band_gap_eV": 0.0, "states_at_fermi_level_per_eV_per_atom": 0.52, "unenhanced_sommerfeld_coefficient_mJ_per_K2_per_mol_of_atoms": 1.23, "density_g_per_cm3": 4.99, "volume_Å3_per_atom": 42.21, "magnetic_order": "none", "formation_energy_with_spin_orbit_eV_per_atom": -0.165, "band_gap_with_spin_orbit_eV": 0.0, "states_at_fermi_level_with_spin_orbit_per_eV_per_atom": 0.53, "dimensions_of_bonding": 2, "is_polar": false, "nearest_neighbours_Å": {"Ca–Ir": 2.84, "Ba–Ir": 3.0}, "neighbours": {"Ba": "2 Ir at 3.00 Å (98° apart)", "Ca": "2 Ir at 2.84 Å (180° apart)", "Ir": "2 Ca at 2.84 Å and 4 Ba at 3.00 Å"}, "shortest_distances_of_other_pairs_Å": {"Ba–Ba": 3.94}, "lowest_mixture_of_other_formulas": [{"formula": "Ba6Ir", "space_group": "Pnma", "share_of_atoms": 0.583, "formation_energy_eV_per_atom": -0.159, "structure_is_from": "Alexandria"}, {"formula": "Ca3Ir", "space_group": "Pnma", "share_of_atoms": 0.267, "formation_energy_eV_per_atom": -0.29, "structure_is_from": "Alexandria"}, {"formula": "CaIr2", "space_group": "P6_3/mmc", "share_of_atoms": 0.15, "formation_energy_eV_per_atom": -0.51, "structure_is_by_analogy": true}], "energy_above_that_mixture_meV_per_atom": 48}, "structure": {"cell": {"a": 4.52, "b": 5.678, "c": 13.158}, "sites": [["Ba", "4i", 0, 0, 0.3503], ["Ca", "2a", 0, 0, 0], ["Ir", "2d", 0.5, 0, 0.5]], "relaxed_in": "r²SCAN+rVV10", "before_relaxation": {"source": "a calculated one from the Alexandria database", "space_group": "Immm", "cell": {"a": 4.59, "b": 5.693, "c": 13.555}, "sites": [["Ba", "4i", 0, 0, 0.3508], ["Ca", "2a", 0, 0, 0], ["Ir", "2d", 0.5, 0, 0.5]]}}, "notes_on_the_results": {"notes": ["The strongest bonds, judged by their lengths, form layers, and the shortest contact between those is Ba–Ba at 4.49 Å.", "No moments survive from a start with parallel spins.", "The Ba–Ba contact of 4.49 Å isn't counted as a bond, but is at most 5% longer than the bonds in Ba metal, so the crystal's bonding may well be three-dimensional after all."]}, "run_times": {"relaxation_and_ground_state": ["The learned potential PET-MAD, first guess at the structure, which DFT may not use (4 atoms): 10 s on 4 vCPUs (AMD EPYC).", "Our DFT code, r²SCAN+rVV10 single point, 3 runs (4 atoms): from 5 s (200 k-points, light settings) to 11 s (200 k-points, spin-polarised, light settings) on 4 vCPUs, summing to 27 s.", "Our DFT code, r²SCAN+rVV10 relaxation (4 atoms, 240 k-points, 7 steps): 20 s on 4 vCPUs (AMD EPYC).", "Our DFT code, r²SCAN+rVV10 relaxation (4 atoms, 1,296 k-points, 5 steps): 17 s on 16 vCPUs (AMD EPYC).", "Our DFT code, r²SCAN+rVV10 single point with band energies (4 atoms, 243 k-points, bands at 210 k-points): 8 s on 16 vCPUs (AMD EPYC).", "Our DFT code, r²SCAN+rVV10 single point with density of states (4 atoms, 1,024 k-points): 7 s on 16 vCPUs (AMD EPYC).", "Our DFT code, r²SCAN+rVV10+SOC single point with density of states (4 atoms, 1,024 k-points): 19 s on 16 vCPUs (AMD EPYC).", "Together these used 17 vCPU-minutes."]}}